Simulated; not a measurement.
{"formula": "Li3PtIn3O8", "space_group": "R-3m", "property": "effective masses", "method": {"name": "r²SCAN without spin–orbit coupling or phonons, as the bare bands' conductivity masses, averaged over each edge's carriers at 300 K", "program": "The DFT code and BoltzTraP2 26.3.1"}, "notes": ["A carrier's mass is the harmonic mean over directions.", "The distance to the next band is the least at one k-point, among the states within 0.1 eV of the edge.", "Spin–orbit coupling on its heavy atoms can change the masses markedly.", "The remaining notes are on the crystal's structure and ground state.", "In our tests on compounds of Rh, Ir, Pd, Pt or Au with oxygen or a halogen, the gap in r²SCAN was typically 30 to 50% narrower than HSE06's, which may itself be too wide.", "With spin–orbit coupling a gap in r²SCAN is usually too narrow, so it needn't be nearer the real one than the gap without."], "caution": "Some of these results are doubtful; see the notes after them.", "values": {"electron_mass_mₑ": 0.53, "electron_masses_by_direction_mₑ": {"in the ab plane": 0.49, "along c": 0.63}, "electron_density_of_states_mass_mₑ": 0.58, "effective_density_of_conduction_states_at_300_K_per_cm3": 1.1e+19, "conduction_bottom_at": "Γ", "distance_to_the_next_conduction_band_eV": 1.09, "hole_mass_mₑ": 6.1, "hole_masses_by_direction_mₑ": {"in the ab plane": 6.8, "along c": 5.1}, "hole_density_of_states_mass_mₑ": 8.5, "effective_density_of_valence_states_at_300_K_per_cm3": 6.2e+20, "valence_top_at": "Γ", "distance_to_the_next_valence_band_eV": 0.0}, "structure": {"cell": {"a": 6.354, "c": 14.679}, "sites": [["Li", "9d", 0.5, 0, 0.5], ["Pt", "3a", 0, 0, 0], ["In", "9e", 0.5, 0, 0], ["O", "6c", 0, 0, 0.2539], ["O", "18h", 0.1545, 0.8455, 0.0754]], "relaxed_in": "r²SCAN", "starting_structure": "a calculated one from the Alexandria database"}, "ground_state": {"method": "r²SCAN", "program": "dft", "energy_above_hull_meV_per_atom": 35, "magnetic_order": "none"}, "notes_on_the_results": {"on_the_method": {"known_error": "We have no test on bands as narrow as its holes', whose masses depend strongly on the functional, and whose real carriers often hop as small polarons."}}, "run_times": {"this_property": ["r²SCAN single point with band energies, 2 runs (15 atoms, 4×4×4 k-mesh): 9 s (bands at 3 k-points) and 26 s (bands at 44 k-points) on 4 vCPUs (Intel Xeon).", "r²SCAN single point with band energies, 4 runs (15 atoms, 4×4×4 k-mesh): from 10 s to 20 s (both of those: bands at 320 k-points) on 16 vCPUs (Intel Xeon), summing to 61 s.", "BoltzTraP2, band interpolation and Boltzmann transport (15 atoms, 4 bands, 403 irreducible k-points): 12 s on 4 vCPUs (AMD EPYC).", "Together these used 19 vCPU-minutes."]}}